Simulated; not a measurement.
{"formula": "RbLi2SbS4", "space_group": "I-42m", "property": "band gap", "method": {"name": "HSE06, without phonons or spin–orbit coupling, but for the values that name the coupling", "program": "dft", "known_error": "In our tests on 150 semiconductors to which it gave 1 to 4 eV, HSE06 missed the measured gap by 0.3 eV on average, and was up to about 1 eV too narrow in ionic ones."}, "notes": ["The change that spin–orbit coupling makes to the gap is from HSE06 made self-consistent with it.", "Coordinates of k are in the reciprocal axes of the conventional cell."], "structure": {"cell": {"a": 6.791, "c": 8.517}, "sites": [["Rb", "2a", 0, 0, 0], ["Li", "4d", 0, 0.5, 0.25], ["Sb", "2b", 0, 0, 0.5], ["S", "8i", 0.1981, 0.1981, 0.3395]], "relaxed_in": "r²SCAN+rVV10", "starting_structure": "a calculated one from the Alexandria database"}, "values": {"band_gap_eV": 3.29, "gap_type": "direct", "valence_top_at": "zone-boundary point k = (0, 0, 1)", "conduction_bottom_at": "zone-boundary point k = (0, 0, 1)", "least_direct_gap_eV": 3.29, "band_gap_with_spin_orbit_eV": 3.29, "least_direct_gap_with_spin_orbit_eV": 3.29}, "ground_state": {"method": "r²SCAN+rVV10", "program": "dft", "energy_above_hull_meV_per_atom": 4, "band_gap_eV": 2.54, "band_gap_with_spin_orbit_eV": 2.54, "magnetic_order": "none"}, "run_times": {"this_property": ["HSE06 single point with band energies, 2 runs (8 atoms): 9 s (16 k-points, bands at 1 k-point) and 19 s (75 k-points, bands at 6 k-points) on 16 vCPUs (Intel Xeon).", "HSE06+SOC single point with band energies (8 atoms, 16 k-points, bands at 1 k-point): 19 s on 16 vCPUs (Intel Xeon).", "Together these used 13 vCPU-minutes."]}}